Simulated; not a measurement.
{"material": "amorphous Ti₀.₇Al₀.₃O₁.₃₅N₀.₃₄ on GaN", "family": "amorphous insulators on GaN and silicon carbide", "design": {"channel": "GaN", "host": "Ti", "guest": "Al", "share": 0.3, "nitrogen": 0.2}, "what": "one cell of amorphous Ti₀.₇Al₀.₃O₁.₃₅N₀.₃₄", "formula": "Al12Ti29N14O55", "method": "Quenched from the melt with the learned potential PET-MAD, which also gave the vibrations, and relaxed with its cell in r²SCAN (our DFT code). The gap with vibrations is from one snapshot, so its difference from the gap at rest is noisy. A gap is at Γ. It passes over one filled level for every 20 anions, and up to as many empty ones that are spread over fewer than ten atoms. The number of empty levels that are passed over is 1 in r²SCAN, 0 in HSE06, and in dielectric-dependent PBE0 0 at rest and 0 in the snapshot. So those four gaps may not all end on the same level. With no empty level passed over in each, and the same filled ones, the gaps would be 2.76, 3.78, 4.08 and 3.91 eV. Our DFT code is version 0.2.0, and VASP is version 6.6.1, in our patched build r10. PET-MAD gives forces in two ways, as the gradient of its energy and by a quicker direct prediction, which needn't agree with it. This cell was quenched with the gradient, and the glasses in the method's own check against measurements with the direct forces. The optical permittivity is from r²SCAN in VASP.", "check_against_measurements": {"summary": "Barriers for holes were compared with 18 photoemission values from three groups, mostly of simple oxides on GaN. A change of insulator within one group's values was 0.63 eV off, against 1.03 eV for predicting no change, but among the metal oxides alone it was hardly better than predicting no change. Barriers for electrons failed the same check (1.6 eV off, no better than no change), and oxynitrides, the interface's own dipole and the other properties are unchecked.", "properties": {"barrier for holes": {"bar": "missed, with an error in a change of 0.63 eV, where 0.5 was allowed and predicting no change gives 1.03", "least_change_taken_as_resolved": "0.65 eV"}}, "failed": {"barrier for electrons": "an error in a change of 1.63 eV, against a bar of 0.50 and 1.60 for predicting no change"}}, "known_limit": "Against 12 measured cases on GaN and SiC, ten of this method's conduction edges were within about 0.8 eV, as often high as low. MgO's was about 3 eV too low, and that of an oxide of Al and Ti 1.5 eV too high. So a change in the barrier for electrons between insulators was no better than predicting none.", "caveats": ["By our own rule, a cell is partly crystallised if its cations' strongest Bragg peak is over half a perfect crystal's. Glassy ones have 0.15 to 0.4 of it, and some lie between.", "The hybrid's gaps of these glasses can miss those of real films by about 2 eV either way. Silica's is 9.9 eV against a measured 8.9 (Afanas'ev and Stesmans, 2000), and MgO's barriers on GaN are 2.3 eV for holes and 0.1 for electrons, against a measured 1.2 and 2.8 (Supardan and colleagues, 2019)."], "quench_ps": 13.8, "partly_crystallised": false, "density_g_cm3": 3.503, "optical_permittivity_zz": 5.076, "gap_ev": {"r2scan": 2.775, "hse06": 3.776, "dielectric_dependent_pbe0": 4.079, "dielectric_dependent_pbe0_with_vibrations": 3.909}, "cations": {"Al": {"anions_around": 4.5, "median_bond_angstrom": 1.814}, "Ti": {"anions_around": 5.552, "median_bond_angstrom": 1.956}}, "largest_force_left_ev_angstrom": 0.054, "structure_from_learned_potential": {"lattice_angstrom": [[11.003, 0.0, 0.0], [0.0, 11.003, 0.0], [0.0, 0.0, 11.003]], "sites_fractional": [["O", 0.0625, 0.1198, 0.4207], ["Ti", 0.8525, 0.4266, 0.5396], ["O", 0.613, 0.2287, 0.3244], ["N", 0.2036, 0.1472, 0.9666], ["N", 0.3985, 0.9363, 0.0224], ["Ti", 0.4377, 0.2427, 0.2615], ["Ti", 0.4543, 0.9326, 0.865], ["Ti", 0.1252, 0.345, 0.7718], ["Ti", 0.0523, 0.1009, 0.9118], ["O", 0.218, 0.6484, 0.6518], ["Ti", 0.1635, 0.2923, 0.068], ["O", 0.1161, 0.6657, 0.8519], ["N", 0.5506, 0.1471, 0.0974], ["O", 0.9983, 0.7678, 0.6949], ["O", 0.6318, 0.9693, 0.9328], ["O", 0.3693, 0.0538, 0.6029], ["Al", 0.4372, 0.2663, 0.7864], ["O", 0.5667, 0.3165, 0.8654], ["O", 0.5157, 0.8922, 0.3469], ["O", 0.5196, 0.5613, 0.539], ["Al", 0.0648, 0.1357, 0.584], ["Al", 0.3409, 0.5311, 0.2444], ["Ti", 0.055, 0.6196, 0.6356], ["O", 0.4053, 0.597, 0.7379], ["N", 0.856, 0.5974, 0.5428], ["N", 0.3572, 0.0686, 0.2199], ["O", 0.8592, 0.6788, 0.8511], ["Ti", 0.6103, 0.1434, 0.9347], ["N", 0.7889, 0.3433, 0.6843], ["O", 0.6386, 0.7122, 0.6627], ["Ti", 0.3169, 0.2876, 0.5537], ["Al", 0.7244, 0.3582, 0.3244], ["O", 0.9662, 0.8835, 0.4851], ["O", 0.9412, 0.6144, 0.277], ["O", 0.6742, 0.9732, 0.194], ["Ti", 0.1478, 0.5693, 0.0182], ["N", 0.8601, 0.8295, 0.2801], ["Al", 0.7024, 0.8861, 0.0499], ["N", 0.0164, 0.2108, 0.7893], ["O", 0.0208, 0.6901, 0.0514], ["Al", 0.6934, 0.1345, 0.2164], ["O", 0.3375, 0.6329, 0.3732], ["O", 0.4536, 0.5932, 0.1397], ["O", 0.3843, 0.7817, 0.5453], ["Ti", 0.9665, 0.9216, 0.6579], ["Ti", 0.3662, 0.8066, 0.3697], ["Al", 0.9709, 0.2189, 0.3278], ["Al", 0.7775, 0.5796, 0.9377], ["N", 0.444, 0.1144, 0.8649], ["O", 0.809, 0.4248, 0.9266], ["O", 0.8082, 0.9138, 0.7167], ["Ti", 0.5455, 0.0872, 0.6256], ["O", 0.6455, 0.5497, 0.8467], ["Ti", 0.6825, 0.8334, 0.3299], ["Ti", 0.8278, 0.1894, 0.735], ["N", 0.8988, 0.3585, 0.3803], ["O", 0.9529, 0.4367, 0.1082], ["O", 0.8571, 0.1, 0.2986], ["O", 0.0709, 0.6592, 0.4745], ["O", 0.3291, 0.2766, 0.1124], ["O", 0.659, 0.4538, 0.2167], ["O", 0.3624, 0.8058, 0.2003], ["O", 0.9959, 0.1977, 0.0427], ["Ti", 0.922, 0.7114, 0.4237], ["Al", 0.6939, 0.3961, 0.8141], ["O", 0.2959, 0.3271, 0.7543], ["N", 0.1417, 0.4126, 0.9386], ["O", 0.3024, 0.4433, 0.5219], ["O", 0.0908, 0.9858, 0.2378], ["O", 0.586, 0.7868, 0.1106], ["Ti", 0.2203, 0.0582, 0.3295], ["O", 0.0096, 0.9417, 0.8541], ["Al", 0.4238, 0.7396, 0.058], ["Ti", 0.6204, 0.6016, 0.1817], ["O", 0.8539, 0.8425, 0.0321], ["O", 0.6655, 0.1312, 0.7351], ["Ti", 0.2847, 0.9213, 0.5982], ["O", 0.7428, 0.7983, 0.4848], ["O", 0.6433, 0.014, 0.5215], ["O", 0.5413, 0.9304, 0.7066], ["O", 0.156, 0.2615, 0.5935], ["Ti", 0.6806, 0.876, 0.6292], ["O", 0.766, 0.6302, 0.0867], ["N", 0.1829, 0.5111, 0.1798], ["Ti", 0.2857, 0.6977, 0.8111], ["O", 0.6995, 0.4456, 0.4646], ["Ti", 0.3636, 0.5986, 0.5491], ["O", 0.7851, 0.1939, 0.9171], ["O", 0.9098, 0.1003, 0.6117], ["O", 0.4166, 0.3973, 0.29], ["O", 0.7792, 0.2637, 0.1648], ["O", 0.3057, 0.8609, 0.7747], ["Ti", 0.8654, 0.3017, 0.0334], ["Ti", 0.479, 0.955, 0.18], ["Ti", 0.9784, 0.7733, 0.8984], ["Al", 0.8933, 0.7218, 0.149], ["O", 0.2924, 0.6617, 0.9842], ["Al", 0.5475, 0.6541, 0.7805], ["O", 0.0887, 0.2863, 0.2375], ["Ti", 0.6729, 0.6184, 0.5037], ["O", 0.3239, 0.2045, 0.4022], ["O", 0.127, 0.996, 0.6376], ["O", 0.0338, 0.4575, 0.6757], ["Ti", 0.36, 0.1159, 0.0308], ["Ti", 0.9574, 0.9657, 0.3308], ["O", 0.4859, 0.7508, 0.8939], ["N", 0.252, 0.9242, 0.4215], ["Ti", 0.0246, 0.4605, 0.248], ["N", 0.6453, 0.669, 0.3352], ["O", 0.4764, 0.2538, 0.6271]]}, "structure_after_r2scan": {"lattice_angstrom": [[10.855, -0.025, 0.007], [-0.025, 11.211, -0.047], [0.007, -0.047, 10.861]], "sites_fractional": [["O", 0.0645, 0.1213, 0.4246], ["Ti", 0.8601, 0.4293, 0.546], ["O", 0.6153, 0.2298, 0.3299], ["N", 0.2063, 0.1487, 0.9668], ["N", 0.3987, 0.9379, 0.0255], ["Ti", 0.4396, 0.2457, 0.2643], ["Ti", 0.4581, 0.9316, 0.8681], ["Ti", 0.1225, 0.3488, 0.7677], ["Ti", 0.0537, 0.1046, 0.91], ["O", 0.2125, 0.6312, 0.6522], ["Ti", 0.1643, 0.2937, 0.0674], ["O", 0.1078, 0.6534, 0.8452], ["N", 0.5547, 0.1559, 0.0971], ["O", 0.0142, 0.7852, 0.7036], ["O", 0.6329, 0.9713, 0.9347], ["O", 0.3666, 0.0499, 0.602], ["Al", 0.4362, 0.2602, 0.7859], ["O", 0.5654, 0.3139, 0.8655], ["O", 0.512, 0.8804, 0.3512], ["O", 0.5199, 0.5646, 0.5375], ["Al", 0.063, 0.144, 0.5939], ["Al", 0.3433, 0.5283, 0.2444], ["Ti", 0.0397, 0.6249, 0.6498], ["O", 0.4062, 0.603, 0.7381], ["N", 0.8614, 0.6013, 0.5499], ["N", 0.3613, 0.0698, 0.2235], ["O", 0.8653, 0.6738, 0.8387], ["Ti", 0.6126, 0.1438, 0.9361], ["N", 0.7861, 0.3408, 0.6821], ["O", 0.6389, 0.7148, 0.6641], ["Ti", 0.3169, 0.2931, 0.554], ["Al", 0.7253, 0.3585, 0.329], ["O", 0.9635, 0.887, 0.4832], ["O", 0.9467, 0.6148, 0.2778], ["O", 0.6689, 0.9758, 0.1955], ["Ti", 0.1468, 0.5677, 0.0159], ["N", 0.8618, 0.8296, 0.2745], ["Al", 0.7005, 0.8867, 0.0514], ["N", 0.0215, 0.2102, 0.7793], ["O", 0.0251, 0.6936, 0.0489], ["Al", 0.6954, 0.1352, 0.22], ["O", 0.3333, 0.6309, 0.3719], ["O", 0.4546, 0.5913, 0.1376], ["O", 0.3732, 0.779, 0.5467], ["Ti", 0.9643, 0.9275, 0.6497], ["Ti", 0.3579, 0.8016, 0.3717], ["Al", 0.9734, 0.2187, 0.3316], ["Al", 0.7832, 0.5784, 0.9302], ["N", 0.4439, 0.1114, 0.8661], ["O", 0.8095, 0.4249, 0.9231], ["O", 0.8072, 0.9109, 0.7155], ["Ti", 0.5433, 0.0831, 0.6226], ["O", 0.6454, 0.5483, 0.8438], ["Ti", 0.6796, 0.8257, 0.3221], ["Ti", 0.8237, 0.1895, 0.7322], ["N", 0.9016, 0.358, 0.3849], ["O", 0.9542, 0.439, 0.1071], ["O", 0.8571, 0.1012, 0.2991], ["O", 0.0713, 0.6759, 0.4858], ["O", 0.3299, 0.2734, 0.1152], ["O", 0.6618, 0.4496, 0.2163], ["O", 0.3596, 0.8028, 0.1982], ["O", 0.9975, 0.2043, 0.0394], ["Ti", 0.9244, 0.7107, 0.4239], ["Al", 0.6897, 0.3965, 0.8124], ["O", 0.2962, 0.3241, 0.7501], ["N", 0.1422, 0.4112, 0.9362], ["O", 0.3056, 0.4441, 0.5179], ["O", 0.0911, 0.992, 0.2349], ["O", 0.5927, 0.7841, 0.121], ["Ti", 0.2204, 0.0592, 0.3341], ["O", 0.0086, 0.9484, 0.8678], ["Al", 0.4262, 0.7346, 0.0585], ["Ti", 0.625, 0.5938, 0.1774], ["O", 0.8499, 0.8348, 0.0253], ["O", 0.6649, 0.1275, 0.7339], ["Ti", 0.2789, 0.9215, 0.6013], ["O", 0.7405, 0.7955, 0.48], ["O", 0.642, 0.0106, 0.5174], ["O", 0.538, 0.9292, 0.7044], ["O", 0.1514, 0.2714, 0.585], ["Ti", 0.6781, 0.8738, 0.6253], ["O", 0.7721, 0.6247, 0.0828], ["N", 0.1846, 0.5089, 0.1771], ["Ti", 0.2771, 0.6945, 0.8056], ["O", 0.7044, 0.4499, 0.4679], ["Ti", 0.3593, 0.5985, 0.5491], ["O", 0.7881, 0.1952, 0.916], ["O", 0.9051, 0.1004, 0.609], ["O", 0.4195, 0.3984, 0.2912], ["O", 0.7832, 0.2633, 0.1676], ["O", 0.3029, 0.855, 0.7757], ["Ti", 0.8646, 0.3056, 0.033], ["Ti", 0.4718, 0.9499, 0.1865], ["Ti", 0.9753, 0.7791, 0.8971], ["Al", 0.896, 0.7187, 0.1475], ["O", 0.2906, 0.6622, 0.9806], ["Al", 0.5495, 0.6573, 0.7837], ["O", 0.0887, 0.2892, 0.2385], ["Ti", 0.6736, 0.6177, 0.504], ["O", 0.3256, 0.2062, 0.4021], ["O", 0.1254, 0.0041, 0.6415], ["O", 0.0226, 0.4588, 0.6737], ["Ti", 0.3632, 0.1158, 0.0344], ["Ti", 0.9555, 0.9665, 0.3264], ["O", 0.4972, 0.7547, 0.9014], ["N", 0.2467, 0.9232, 0.4212], ["Ti", 0.0267, 0.4595, 0.2491], ["N", 0.6515, 0.6616, 0.3321], ["O", 0.4771, 0.2478, 0.6254]]}, "run_times": ["r²SCAN and HSE06 on the channel's crystal in our DFT code (4 atoms): 11 s on 16 vCPUs (Intel Xeon).", "melt and quench of the insulator on the channel with PET-MAD, 10 runs (294 atoms): 1,050 to 2,943 s each on 16 vCPUs (AMD EPYC).", "r²SCAN relaxation of the stack in our DFT code, 10 runs (384 atoms): 366 to 888 s each on 16 vCPUs (AMD EPYC, Intel Xeon).", "melt, quench and vibrations of the glass with PET-MAD, on its energy's gradient, 6 runs (110 atoms): 2,274 to 2,552 s each on 4 vCPUs (Intel Xeon).", "r²SCAN relaxation of the glass in our DFT code, 6 runs (110 atoms): 135 to 462 s each on 16 vCPUs (AMD EPYC, Intel Xeon).", "levels of the glass in our DFT code, once with HSE06 and twice with dielectric-dependent PBE0, 6 runs (110 atoms): 293 to 779 s each on 16 vCPUs (AMD EPYC, Intel Xeon)."]}